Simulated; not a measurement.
{"material": "Cu2Cd", "structure_type": "space group P6_3/mmc", "space_group": "P6_3/mmc (194)", "method": "Plane-wave PAW DFT, on a perfect, fully ordered crystal. r²SCAN, PBEsol and RPBE each relaxed it at 0 K within its space group, and searched its primitive cell for a lower electronic or magnetic state. Each keeps its own lattice. The main method is r²SCAN, whose lattice and moments any further method takes, with no such search. Spin–orbit coupling is left out unless it's named. The linearised Boltzmann equation was solved with harmonic phonons and their couplings from density-functional perturbation theory. It leaves out thermal expansion, anharmonicity, defects, and scattering by other electrons or by spins. A mean resistivity is that of the mean conductivity. A mean free path is the Fermi surface's ρλ over the resistivity, unless it's weighted by the current.", "lab_check": "This method missed its lab check. At room temperature the main method differed from the measured phonon-limited resistivities of 10 compounds by a factor of 1.6 on average (7 too low). Studies of one compound can differ by 70%. It differed from 16 less certain values, most of which include defects' resistance, by a factor of 1.9 on average (15 too low).", "conventional_cell_by_method": {"r²SCAN": {"a_A": 4.973, "c_A": 8.0022}, "PBEsol": {"a_A": 4.943, "c_A": 7.9506}, "RPBE": {"a_A": 5.115, "c_A": 8.2174}}, "primitive_cell_in_r²SCAN": {"vectors_A": [[4.973, 0.0, 0.0], [-2.4865, 4.3068, 0.0], [0.0, 0.0, 8.0022]], "fractional_sites": [["Cu", 0.0, 0.0, 0.0], ["Cu", 0.0, 0.0, 0.5], ["Cu", 0.1686, 0.3371, 0.25], ["Cu", 0.6629, 0.8314, 0.25], ["Cu", 0.1686, 0.8314, 0.25], ["Cu", 0.8314, 0.6629, 0.75], ["Cu", 0.3371, 0.1686, 0.75], ["Cu", 0.8314, 0.1686, 0.75], ["Cd", 0.3333, 0.6667, 0.5615], ["Cd", 0.6667, 0.3333, 0.0615], ["Cd", 0.6667, 0.3333, 0.4385], ["Cd", 0.3333, 0.6667, 0.9385]]}, "by_method": {"r²SCAN": {"resistivity_uohm_cm": {"295 K": {"along a": 6.28, "along c": 8.19, "mean": 6.81}, "373 K": {"along a": 8.05, "along c": 10.5, "mean": 8.73}, "673 K": {"along a": 14.9, "along c": 19.3, "mean": 16.1}}, "at_295_K": {"mean_free_path_nm": {"along a": 14.2, "along c": 13.2}, "current_weighted_mean_free_path_nm": {"along a": 16.0, "along c": 14.2}}, "on_the_0_K_Fermi_surface": {"electron_phonon_coupling": 0.288, "transport_coupling": {"along a": 0.287, "along c": 0.295}, "log_mean_phonon_meV": 12.0, "squared_plasma_energy_eV2": {"along a": 52.7, "along c": 41.7}}}, "PBEsol": {"resistivity_uohm_cm": {"295 K": {"along a": 6.21, "along c": 7.96, "mean": 6.7}, "373 K": {"along a": 7.96, "along c": 10.2, "mean": 8.6}, "673 K": {"along a": 14.7, "along c": 18.8, "mean": 15.8}}, "at_295_K": {"mean_free_path_nm": {"along a": 14.1, "along c": 13.2}, "current_weighted_mean_free_path_nm": {"along a": 16.0, "along c": 14.2}}, "on_the_0_K_Fermi_surface": {"electron_phonon_coupling": 0.274, "transport_coupling": {"along a": 0.273, "along c": 0.281}, "log_mean_phonon_meV": 12.0, "squared_plasma_energy_eV2": {"along a": 51.0, "along c": 40.9}}}, "RPBE": {"resistivity_uohm_cm": {"295 K": {"along a": 6.81, "along c": 8.21, "mean": 7.22}, "373 K": {"along a": 8.71, "along c": 10.5, "mean": 9.23}, "673 K": {"along a": 16.0, "along c": 19.2, "mean": 16.9}}, "at_295_K": {"mean_free_path_nm": {"along a": 13.6, "along c": 13.0}, "current_weighted_mean_free_path_nm": {"along a": 15.1, "along c": 13.8}}, "on_the_0_K_Fermi_surface": {"electron_phonon_coupling": 0.301, "transport_coupling": {"along a": 0.292, "along c": 0.301}, "log_mean_phonon_meV": 10.9, "squared_plasma_energy_eV2": {"along a": 49.5, "along c": 42.4}}}, "r²SCAN with spin–orbit coupling": {"resistivity_uohm_cm": {"295 K": {"along a": 6.4, "along c": 8.33, "mean": 6.93}, "373 K": {"along a": 8.19, "along c": 10.7, "mean": 8.88}, "673 K": {"along a": 15.1, "along c": 19.6, "mean": 16.4}}, "at_295_K": {"mean_free_path_nm": {"along a": 14.0, "along c": 13.1}, "current_weighted_mean_free_path_nm": {"along a": 15.8, "along c": 14.0}}, "on_the_0_K_Fermi_surface": {"electron_phonon_coupling": 0.29, "transport_coupling": {"along a": 0.289, "along c": 0.296}, "log_mean_phonon_meV": 12.0, "squared_plasma_energy_eV2": {"along a": 52.2, "along c": 41.1}}}}, "mean_resistivity_at_295_K": {"range_across_methods_as_percent_of_their_mean": 7.6, "over_copper's_in_the_same_functional": {"r²SCAN": 4.11, "PBEsol": 4.13, "RPBE": 3.87, "r²SCAN with spin–orbit coupling": 4.18}}, "convergence_in_r²SCAN_at_295_K": {"meshes": {"electrons": [15, 15, 8], "phonons": [3, 3, 2], "scattering": [16, 16, 8]}, "compared_with": "only a scattering mesh of half the divisions", "largest_change_of_the_resistivity_along_an_axis_percent": -0.5}, "run_times": ["r²SCAN relaxation of the crystal, with a search for lower electronic states, in the DFT code (12 atoms): 173 s on 32 vCPUs (AMD EPYC).", "PBEsol relaxation of the crystal, with a search for lower electronic states, in the DFT code (12 atoms): 99 s on 32 vCPUs (AMD EPYC 9755).", "RPBE relaxation of the crystal, with a search for lower electronic states, in the DFT code (12 atoms): 86 s on 32 vCPUs (Intel Xeon).", "r²SCAN phonons and phonon-limited resistivity, in the DFT code, 2 runs (12 atoms): 2,065 to 3,809 s each on 32 vCPUs (AMD EPYC, Intel Xeon).", "PBEsol phonons and phonon-limited resistivity, in the DFT code, 2 runs (12 atoms): 2,924 to 3,031 s each on 32 vCPUs (AMD EPYC 9755).", "RPBE phonons and phonon-limited resistivity, in the DFT code, 2 runs (12 atoms): 1,628 to 1,812 s each on 32 vCPUs (AMD EPYC, AMD EPYC 9755).", "r²SCAN with spin–orbit coupling phonons and phonon-limited resistivity, in the DFT code (12 atoms): 43,054 s on 32 vCPUs (Intel Xeon).", "phonons and phonon-limited resistivity in the DFT code, with no result as it passed its time limit: 43,204 s on 32 vCPUs (Intel Xeon).", "r²SCAN with spin–orbit coupling phonons and phonon-limited resistivity, in the DFT code (12 atoms): 581 s on one H100."]}